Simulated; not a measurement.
{"formula": "AgMg2InSe4", "space_group": "Cm", "property": "point defect", "of": {"defect": "interstitial H"}, "method": {"name": "r²SCAN+rVV10 supercell at one k-point, searched from several starting structures in PBEsol, corrected for its size, and set against HSE06's band edges", "program": "VASP 6.6.1, with our DFT code for the band edges and the permittivity, and pydefect 0.10.1 for the correction", "known_error": "Hydrogen's levels were 0.07 eV from measured ones on average in eight semiconductors; formation energies were 0.5 eV off for Schottky and Frenkel pairs, nearly all in halides, and a like calculation of neutral oxygen vacancies was 0.8 eV off."}, "notes": ["Charges from +1 to −1 were calculated, in a supercell of 48 atoms whose images lie 10.1 Å apart. There, at one mean-value k-point, away from Γ, VASP relaxed twelve defect structures with PBEsol, and then, with r²SCAN+rVV10, the best at each charge that the defect held. A relaxation stops, often at its first step in the second functional, once it is predicted to gain under 4 meV more in the first or 8 meV in the second, and that gain is counted. One that runs out of steps may have up to 50 meV left. The size correction (after Kumagai and Oba) uses a static permittivity of 8.3 to 9.8 by axis.", "H₂ is taken as no richer than at 1000 K and 1 bar, and all else is at 0 K.", "The remaining notes are on the crystal's structure and ground state.", "r²SCAN+rVV10 puts Cu's and Ag's filled d levels too high, so such a compound's gap is typically 0.6 to 1.1 eV too narrow, and can close."], "caution": "Some of these results are doubtful; see the notes after them.", "values": {"host_band_gap_eV": 1.16, "stable_charges": [1, -1], "further_charges_may_be_stable": true, "transition_levels": [{"charges": "+1/-1", "above_valence_band_eV": 1.07, "below_conduction_band_eV": 0.09}], "formation_energy_with_fermi_level_at_valence_band_top_eV": {"+1": 0.68, "-1": 2.81}, "formation_energy_with_fermi_level_in_mid_gap_eV": 1.26, "growth_for_these_energies": {"favours_the_defect": "most", "chemical_potentials_from_elements_at_0_K_eV": {"H": -0.71}, "in_equilibrium_with": ["H₂ gas at 1000 K and 1 bar"]}}, "structure": {"cell": {"a": 15.444, "b": 4.238, "c": 7.34, "beta": 117.11}, "sites": [["Ag", "2a", 0, 0, 0], ["Mg", "2a", 0.2277, 0, 0.5757], ["Mg", "2a", 0.7388, 0, 0.0929], ["In", "2a", 0.4761, 0, 0.52], ["Se", "2a", 0.1876, 0, 0.2022], ["Se", "2a", 0.413, 0, 0.7843], ["Se", "2a", 0.6687, 0, 0.6945], ["Se", "2a", 0.9296, 0, 0.2799]], "relaxed_in": "r²SCAN+rVV10", "starting_structure": "a calculated one, made by putting other elements into a structure from the Materials Project or the Crystallography Open Database and relaxing it with the learned potential PET-OMat"}, "ground_state": {"method": "r²SCAN+rVV10", "program": "our DFT code", "energy_above_hull_meV_per_atom": 36, "magnetic_order": "none"}, "notes_on_the_results": {"notes": ["Aligned by the mean electrostatic potential, HSE06's valence-band top lies 0.41 eV below r²SCAN+rVV10's, and its conduction-band bottom 0.19 eV above r²SCAN+rVV10's, whose gap is 0.57 eV with the supercell's settings. Unless it is said below, a deep level stays put while those edges move, so its depth changes by that edge's shift.", "The level (+1/−1) takes more than one electron at once, but there the charge 0 lies 0.07 eV higher by a hydrogen-like estimate, so near that a negative U isn't shown.", "At a charge of +1, it has 1 Se at 1.51 Å, and one Ag atom has moved 0.8 Å away from it. At a charge of −1, it has 3 Mg at 2.04 to 2.08 Å.", "The level (+1/−1) lies so near the conduction-band bottom that the charge −1 may not be stable. Only its likeliest places were calculated, so a lower one may have been missed. Only the nearest neighbours are listed, so longer bonds may be left out."]}, "run_times": {"this_property": ["Our DFT code, r²SCAN single point, 2 runs (8 atoms): 10 s (48 k-points) and 22 s (200 k-points) on 4 vCPUs (AMD EPYC).", "Our DFT code, r²SCAN single point with band energies (8 atoms, 120 k-points, bands at 146 k-points): 12 s on 16 vCPUs (AMD EPYC).", "Our DFT code, r²SCAN single point with band energies (8 atoms, 120 k-points, bands at 21 k-points): 20 s on 4 vCPUs (AMD EPYC).", "Our DFT code, HSE06 single point with band energies (8 atoms, 80 k-points, bands at 1 k-point): 86 s on 16 vCPUs (AMD EPYC).", "Our DFT code, r²SCAN single point with band energies (8 atoms, 108 k-points, bands at 4 k-points): 17 s on 4 vCPUs (AMD EPYC).", "Our DFT code, r²SCAN DFPT Γ-point phonons, permittivity and Born charges with their ground state (8 atoms, 200 k-points, further k-points of its own for the field's response): 2.0 min on 16 vCPUs (AMD EPYC).", "pydefect, finite-size charge corrections, 15 runs: 2 to 4 s each on 4 vCPUs (AMD EPYC), summing to 36 s.", "Its runs, timed or not, include those on the perfect crystal, and any on an element, but not those behind its hull of competing phases."]}}